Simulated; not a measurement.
{"material": "amorphous Ta₆₂B₂₆N₆Nb₆", "family": "amorphous metals", "design": {"base": "Ta", "second": "N", "second_percent": 6, "third": "B", "third_percent": 26, "fourth": "Nb", "fourth_percent": 6}, "nominal_atomic_percent": {"B": 26.0, "N": 6.0, "Nb": 6.0, "Ta": 62.0}, "method": "The learned potential PET-MAD-S 1.6 cooled 6 melts of about 100 atoms (starting temperature 4500 K) at 120 K/ps, with its pressure corrected to DFT's, to 45% of their starting temperature, and then to 300 K in a few ps. r²SCAN then relaxed each glass's atoms and volume at 0 K. Where there is nitrogen, springs keep its atoms from pairing while a cell is hot, so a real melt might lose that nitrogen as gas. So fast a quench leaves more disorder than a real glass has, and the composition may really crystallise or unmix. VASP then calculated the cells in r²SCAN at one k-point, without spin. A cell counts as relaxed if no force is over 0.15 eV/Å. For the moduli, our DFT code relaxed the atoms of each cell further, to a tolerance of 0.01 eV/Å, in r²SCAN at one k-point, at VASP's volume and with spin treated as in VASP. In the cells that gave moduli, atoms moved by up to 1.02 Å, so some of the moduli are of a slightly different structure from the other values'. Our DFT code then relaxed the atoms again under each of six strains, at ±1%. A cell gives no moduli if an atom then moves by over 0.15 Å. The cells that stay elastic may be stiffer than the others. A standard error from two or three cells can be far too small. One k-point is coarse for a metal, so a finer mesh could move the moduli either way. The moduli are Voigt's averages, an upper bound. Neighbours are counted within the mean of their solid-angle shells (but within 0.4 Å of the sum of their covalent radii for a pair with N, or of B or P with B, Si, P or Ge), and their means are over the atoms. The mean bond length averages each kind of bond's median. The formation energy is from the elements' crystals and molecules, whose runs had their own cutoff and k-meshes, with no correction.", "check_against_measurements": {"summary": "Against measurements on amorphous metals, this method's mean error, and its root-mean-square error in a change, were: density 3% high and 9% (31 cases); Young's modulus 9% low and 17% (58 cases, and 2 with no value). Over amorphous materials of all sorts, they were 1% high and 2% for 50 bond lengths, and 1% high and 13% for 53 coordination numbers. No formation energy or thermal conductivity was compared. Magnetisations were compared almost only for alloys rich in Fe, Co and Ni. The spins start parallel, so a dilute alloy can keep a moment here and really be no ferromagnet, as Co₄₅Y₅₅ did, with 0.12 T. Moduli for which DFT relaxed the atoms under strain, as here, weren't compared with measurements. In those that were, a learned potential proposed how the atoms shift, which relaxes them less fully, and so gives stiffer values. So this record's method is probably further below measured moduli, on average, than that comparison shows.", "properties": {"density": {"bar": "missed, with an error in a change of 9%, against a bar of 5.5% and 80% for predicting no change", "least_change_taken_as_resolved": "10%"}, "Young's modulus": {"bar": "unchecked", "least_change_taken_as_resolved": "22%"}}}, "density_g_per_cm3": {"mean": 13.967, "standard_error": 0.023, "cells": 6}, "youngs_modulus_gpa": {"mean": 215.57, "standard_error": 2.416, "cells": 3}, "mean_coordination": {"mean": 11.393, "standard_error": 0.043, "cells": 6}, "mean_bond_length_angstrom": {"mean": 2.738, "standard_error": 0.004, "cells": 6}, "formation_energy_ev_per_atom": {"mean": -0.291, "standard_error": 0.005, "cells": 6}, "reuss_lower_bound_on_youngs_modulus_gpa": 208.917, "neighbours": {"B": {"B": {"number": 0.705, "median_distance_angstrom": 1.797}, "Nb": {"number": 0.609, "median_distance_angstrom": 2.453}, "Ta": {"number": 6.878, "median_distance_angstrom": 2.423}}, "N": {"B": {"number": 0.056, "median_distance_angstrom": 1.496}, "Nb": {"number": 0.444, "median_distance_angstrom": 2.211}, "Ta": {"number": 5.25, "median_distance_angstrom": 2.16}}, "Nb": {"B": {"number": 2.639, "median_distance_angstrom": 2.453}, "N": {"number": 0.444, "median_distance_angstrom": 2.211}, "Nb": {"number": 0.722, "median_distance_angstrom": 3.135}, "Ta": {"number": 9.528, "median_distance_angstrom": 3.047}}, "Ta": {"B": {"number": 2.884, "median_distance_angstrom": 2.423}, "N": {"number": 0.508, "median_distance_angstrom": 2.16}, "Nb": {"number": 0.922, "median_distance_angstrom": 3.047}, "Ta": {"number": 8.774, "median_distance_angstrom": 2.998}}}, "notes_on_the_results": {"remarks": ["Cell 2 gave no elastic constants. An atom moved by over 0.15 Å under a strain of 1%, which doesn't count as elastic.", "Cell 3 gave no elastic constants. An atom moved by over 0.15 Å under a strain of 1%, which doesn't count as elastic.", "Cell 5 gave no elastic constants. An atom moved by over 0.15 Å under a strain of 1%, which doesn't count as elastic."]}, "run_times": ["tight r²SCAN relaxation in our DFT code, 6 runs (100 atoms): 33 to 164 s each on 16 vCPUs (AMD EPYC).", "r²SCAN relaxations in our DFT code at a strain of each sign, 26 runs (100 atoms): 80 to 212 s each on 16 vCPUs (AMD EPYC, Intel Xeon)."]}